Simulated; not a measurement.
{"formula": "Sr3SbN", "space_group": "Pm-3m", "property": "Seebeck coefficient against doping and temperature", "of": {"carriers": "electrons"}, "method": {"name": "Boltzmann equation at a constant relaxation time, on r²SCAN's bands with spin–orbit coupling and without rVV10", "program": "The DFT code and BoltzTraP2 26.3.1", "known_error": "In our tests on 18 doped crystals with gaps under 1 eV in r²SCAN, it missed 76 measured coefficients by 24 μV/K in the median, and nine in ten by under 100."}, "notes": ["BoltzTraP2 interpolated the bands from 54 k-points that symmetry leaves distinct, and misses further points near the edges by about 1 meV.", "The undoped values hang on the gap, and the coefficient above all on the assumption that electrons and holes have the same relaxation time. At 300 K they hold only for a perfect crystal, since a real one's defects can outnumber so few carriers.", "Each mass is that of one parabolic band with as many electrons and the same conductivity or Seebeck coefficient. Those are of the electrons alone, and count the undoped crystal's own among them.", "While one sign of carrier conducts, the coefficient depends on how the relaxation time changes with energy, and not on its length. The second set of values has scattering in proportion to the density of states, which in doped crystals missed measurements by more, nearly always falling short, and sometimes had the wrong sign.", "The highest power factor is sought among the dopings of 10¹⁷ to 10²¹ per cm³ that give the coefficient the carriers' own sign, and leave the Fermi level within 0.5 eV of the gap.", "Doping only moves the Fermi level in the static crystal's bands, which is crude at 10²¹ per cm³. Phonon drag and polarons are left out, and whether the crystal can be so doped or so heated isn't calculated.", "The remaining notes are on the crystal's structure and ground state.", "Without spin–orbit coupling, a narrow gap in r²SCAN+rVV10 of a compound of Sb, Te, Hg or Tl can be too wide as well as too narrow."], "caution": "Some of these results are doubtful; see the notes after them.", "structure": {"cell": {"a": 5.162}, "sites": [["Sr", "3c", 0, 0.5, 0.5], ["Sb", "1a", 0, 0, 0], ["N", "1b", 0.5, 0.5, 0.5]], "relaxed_in": "r²SCAN+rVV10", "starting_structure": "a calculated one from the Materials Project"}, "values": {"net_doping_per_cm3": [1e+18, 1e+19, 1e+20, 1e+21], "seebeck_coefficient_microvolt_per_K": {"300 K": [-401, -212, -73, null], "600 K": [-448, -303, -132, null], "900 K": [-158, -318, -178, null]}, "seebeck_coefficient_with_scattering_by_density_of_states_microvolt_per_K": {"300 K": [-340, -158, -42, null], "600 K": [-403, -245, -84, null], "900 K": [-220, -274, -122, null]}, "conductivity_over_relaxation_time_1e18_per_ohm_m_s": {"300 K": [0.095, 0.92, 7.9, null], "600 K": [0.092, 0.83, 7.5, null], "900 K": [0.35, 0.84, 7.1, null]}, "undoped_seebeck_coefficient_microvolt_per_K": {"300 K": -138, "600 K": -108, "900 K": -92}, "undoped_seebeck_coefficient_with_scattering_by_density_of_states_microvolt_per_K": {"300 K": -175, "600 K": -184, "900 K": -182}, "undoped_conductivity_over_relaxation_time_1e18_per_ohm_m_s": {"300 K": 9.5e-05, "600 K": 0.035, "900 K": 0.33}, "undoped_carriers_of_each_sign_per_cm3": {"300 K": 560000000000000.0, "600 K": 2.5e+17, "900 K": 2.7e+18}, "fermi_level_above_the_conduction_band_bottom_eV": {"300 K": [-0.05, 0.01, 0.14, null], "600 K": [-0.17, -0.05, 0.12, null], "900 K": [-0.22, -0.12, 0.09, null]}, "conductivity_mass_in_electron_masses": {"300 K": [0.3, 0.31, 0.36, null], "600 K": [0.34, 0.34, 0.37, null], "900 K": [0.37, 0.37, 0.4, null]}, "seebeck_mass_in_electron_masses": {"300 K": [0.49, 0.5, 0.54, null], "600 K": [0.52, 0.53, 0.55, null], "900 K": [0.55, 0.55, 0.57, null]}, "highest_power_factor_over_relaxation_time_1e10_W_per_m_K2_s": {"300 K": 4.8, "600 K": 13, "900 K": 24}, "doping_at_that_power_factor_per_cm3": {"300 K": 3e+19, "600 K": 9e+19, "900 K": 2e+20}, "seebeck_coefficient_at_that_power_factor_microvolt_per_K": {"300 K": -130, "600 K": -137, "900 K": -131}, "gap_of_these_bands_eV": 0.5}, "ground_state": {"method": "r²SCAN+rVV10", "program": "dft", "energy_above_hull_meV_per_atom": 0, "magnetic_order": "none"}, "notes_on_the_results": {"notes": ["The undoped crystal's own electrons and holes change the coefficient by 10 μV/K or more up to 10¹⁸ per cm³ at 600 K and up to 10¹⁹ at 900 K, and the second set's often at heavier doping and lower temperature too. Those values hang on the gap, and on giving electrons and holes the same relaxation time. r²SCAN usually makes a gap too narrow. HSE06 gives these bands a gap of 0.86 eV.", "The bands have a gap of 0.50 eV, against a gap of 0.55 eV without spin–orbit coupling.", "Within 0.3 eV of their bottom, the conduction bands have minima at Γ (one valley, shared by 2 bands).", "A null Seebeck coefficient at one doping is where the Fermi level would lie over 0.5 eV beyond the gap, which wasn't calculated.", "The remaining notes are on the crystal's structure and ground state.", "Learned potentials relaxed some other structures of this formula and put them higher, and DFT didn't calculate them, so one may still be lower."]}, "run_times": {"this_property": ["r²SCAN single point, 2 runs (5 atoms): 4 s (5×5×5 k-mesh) and 8 s (7×7×7 k-mesh) on 4 vCPUs (AMD EPYC).", "r²SCAN single point with band energies, 2 runs (5 atoms, 256 k-points): 6 s (bands at 2 k-points) and 10 s (bands at 44 k-points) on 4 vCPUs (AMD EPYC).", "r²SCAN+SOC single point with band energies, 4 runs (5 atoms, 128 k-points): from 10 s (bands at 18 k-points) to 19 s (bands at 20 k-points) on 4 vCPUs, summing to 56 s.", "BoltzTraP2, band interpolation and Boltzmann transport (5 atoms, 11 bands, 54 irreducible k-points): 7 s on 4 vCPUs (AMD EPYC).", "BoltzTraP2, band interpolation and search for valleys (5 atoms, 11 bands, 54 irreducible k-points): 6 s on 4 vCPUs (AMD EPYC).", "Together these used 6.5 vCPU-minutes."]}}